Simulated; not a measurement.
{"formula": "Rb2ZrF6", "space_group": "P-3m1", "property": "the electronic and static permittivities, Born charges and optical vibrations at Γ", "method": {"name": "the dielectric response, starting from the crystal as relaxed in r²SCAN0", "program": "our DFT code", "run_in": "r²SCAN0", "as_run": ["Our DFT code calculated the response to a field and the vibrations at Γ by perturbation theory in r²SCAN0, for the relaxed crystal."], "by_quantity": ["birefringence: r²SCAN0, of the electrons alone, at long wavelengths; in size", "refractive index: r²SCAN0, of the electrons alone, at long wavelengths"], "in_general": "Perturbation theory gives the electronic permittivity and, except in most magnets, the Born charges. Where it can't take the ground state's functional, another stands in. Harmonic vibrations give the ions' part. Against measurements, r²SCAN's electronic permittivity was typically 5% off (HSE06's 2%), at worst 31% high or 66% low, and the top frequency 3%. Across 120 crystals, r²SCAN's static permittivity was typically 4% off below 20, and 21% above. Our DFT code gives the electrons' response and force constants. A repeat uses VASP. Our own scripts take slopes where runs give only forces or Berry phases, impose symmetry and sum rules, find the modes, and apply Gonze and Lee's formulas."}, "notes": ["Our DFT code calculated the response to a field and the vibrations at Γ by perturbation theory in r²SCAN0, for the relaxed crystal."], "structure": {"cell": {"a": 6.109, "c": 4.746}, "sites": [["Rb", "2d", "1/3", "2/3", 0.3042], ["Zr", "1a", 0, 0, 0], ["F", "6i", 0.1586, 0.8414, 0.7694]], "relaxed_in": "r²SCAN0", "starting_structure": "a measured one from the Crystallography Open Database"}, "values": {"electronic_permittivity": 2.07, "static_permittivity": 7.9, "refractive_index": 1.437, "birefringence": 0.016, "lowest_optical_vibration_at_Γ_in_cm⁻¹": 38, "highest_vibration_at_Γ_without_the_longitudinal_shift_in_cm⁻¹": 594, "highest_vibration_at_Γ_with_the_longitudinal_shift_in_cm⁻¹": 597}, "notes_on_the_results": {"notes": ["Electronic permittivity ε∞, with the ions held: 2.08 in the plane of a and b and 2.03 along c, with a mean of 2.07. Well below the gap and above the vibrations, the mean gives a refractive index of 1.437, and the birefringence is 0.016, with the lower index for a field along c.", "Born charges in e, as means over directions: Rb +1.26, Zr +4.40, F −1.15 (principal values −1.84, −0.84 and −0.79).", "Static permittivity, with the ions free and the cell held: 7.91 in the plane of a and b and 7.83 along c, with a mean of 7.89. Of the 5.82 that the ions add to the mean, 3.03 comes from the vibration at 89 cm⁻¹ (kinetic energy 53% Rb, 35% F and 12% Zr), 1.20 from that at 85 cm⁻¹ (54% Rb, 29% F and 17% Zr) and 0.52 from that at 166 cm⁻¹ (64% F and 35% Zr). The polar vibrations' mean frequency, weighted by what each adds and taken over inverse squares, is 100 cm⁻¹.", "Optical vibrations at Γ, without the longitudinal shift, in cm⁻¹: 38, 73, 77 (×2), 85 (×2), 85*, 89* (×2), 147* (×2), 152, 166*, 221* (×2), 233 (×2), 254, 475 (×2), 501*, 511* (×2), 594. Those marked * are infrared-active. The lowest one's kinetic energy is 100% F, and the highest one's 100% F. With the field that a long polar wave brings, the highest frequency in any direction is 597 cm⁻¹, and that vibration's kinetic energy is 67% F and 32% Zr."]}, "run_times": {"this_calculation": ["Our DFT code, r²SCAN0 DFPT Γ-point phonons with their ground state (9 atoms, 80 k-points): 5.4 min on 16 vCPUs (AMD EPYC).", "Our DFT code, r²SCAN0 single point (9 atoms, 18 k-points): 6 s on 16 vCPUs (AMD EPYC).", "Our DFT code, r²SCAN0 DFPT permittivity and Born charges with their ground state (9 atoms, 18 k-points): 50 s on 16 vCPUs (Intel Xeon).", "Together these used 1.7 vCPU-hours."]}}